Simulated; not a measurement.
{"formula": "Zr2N2Se", "space_group": "P6_3/mmc", "property": "self-trapping of a carrier as a small polaron", "of": {"carrier": "electron"}, "method": {"name": "r²SCAN supercell at one k-point, searched from several distortions in PBEsol, with the carrier's self-interaction avoided by taking its energy from an orbital of the distorted, neutral cell and its forces from a run with a twentieth of it", "program": "VASP 6.6.1, with our DFT code for the permittivities", "known_error": "In 34 cases in oxides and halides, of which only three were free holes, it agreed with measurement on whether a carrier traps itself."}, "notes": ["A starting distortion around a single atom was calculated for Zr, and for no other element."], "caution": "The crystal's structure or ground state is in some doubt; see the notes after the results.", "values": {"trapping_energy_eV": 0.0}, "structure": {"cell": {"a": 3.653, "c": 13.259}, "sites": [["Zr", "4f", "1/3", "2/3", 0.0982], ["N", "4f", "1/3", "2/3", 0.5658], ["Se", "2b", 0, 0, 0.25]], "relaxed_in": "r²SCAN", "starting_structure": "a calculated one from the Materials Project"}, "ground_state": {"method": "r²SCAN", "program": "our DFT code", "energy_above_hull_meV_per_atom": 0, "magnetic_order": "none"}, "notes_on_the_results": {"notes": ["The supercell has 70 atoms, and its images lie 9.7 Å apart. In that cell, at one mean-value k-point, away from Γ, VASP relaxed two starting distortions with PBEsol, in which none bound the electron, and then the likeliest of them with r²SCAN. In r²SCAN, at that k-point, the undistorted cell's lowest empty orbital is 83% on Zr and 14% on N, counting only what lies within spheres about the atoms, which would miss much of it if it is s-like.", "No self-trapped electron was found. From the likeliest starting structure it spread too far to count as localised in both functionals, even when the forces that it exerts on the atoms were artificially increased. So the trapping energy is given as 0. A large polaron, wider than the cell, isn't ruled out.", "The remaining notes are on the crystal's structure and ground state.", "Learned potentials relaxed some other structures of this formula and put them higher, and DFT didn't calculate them, so one may still be lower.", "At its size, the gap in r²SCAN is typically 20 to 40% too narrow, by our tests, and can be under half the real one."]}, "run_times": {"this_property": ["Our DFT code, r²SCAN single point (10 atoms, 98 k-points): 6 s on 4 vCPUs (Intel Xeon Platinum 8488C).", "Our DFT code, r²SCAN DFPT Γ-point phonons, permittivity and Born charges with their ground state (10 atoms, 128 k-points, further k-points of its own for the field's response): 19 s on 16 vCPUs (AMD EPYC).", "pydefect, finite-size charge corrections: 3 s on 4 vCPUs (AMD EPYC)."]}}